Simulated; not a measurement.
{"formula": "MoFe2Ge3", "space_group": "Pmc2_1", "property": "relaxed structure and formation energy", "method": {"name": "r²SCAN", "program": "dft", "known_error": "On magnetic metals in our tests, it missed measured formation enthalpies by 0.08 eV per atom and volumes by 2% on average. Its competing phases and elements may have used any of our builds. Put on one zero, their energies agreed within 0.13 meV per atom in nine of ten, but about one magnetic run in fifty ended in another state."}, "notes": ["A learned potential took the relaxation's first steps, and DFT finished it. No distortion of lower symmetry was looked for, except any that an order of spins or orbitals brings, so the crystal may be unstable against one.", "The hull is built from a list of measured and predicted phases of these elements, in the same method. Most of those were relaxed by a learned potential and then loosely by DFT, which in a few left the potential's cell as it was.", "In our tests the cohesive energies of 22 transition metals missed by 0.4 eV per atom on average, and a compound carries its elements' errors in proportion.", "The states at the Fermi level are averaged over about 0.1 eV.", "A label such as Fe1 counts that element's sites, in the structure's order.", "The formation energy is relative to bcc Mo, ferromagnetic bcc Fe and diamond Ge.", "Our list of phases has no other structure of this formula, so none was compared.", "r²SCAN puts the magnetic metals Cr, Fe and Co too low in energy beside many of their compounds, so one that has been made can seem unstable, most of all where that element is among its competing phases. In our tests, the formation energies of CoSb, Co₂P, Zr₂Co, HfCo₂, FeGe, FeSi and Cr₃Si lay about 0.1 to 0.2 eV per atom above measured ones, but those of Pt's alloys with Cr or Fe (CrPt₃, FePt, FePt₃ and Fe₃Pt) lay about as far below.", "r²SCAN can give a metal moments that are too large, or that the real one lacks, and can choose the wrong order."], "values": {"formation_energy_eV_per_atom": 0.01, "energy_above_hull_meV_per_atom": 116, "cohesive_energy_eV_per_atom": 4.42, "band_gap_eV": 0.0, "states_at_fermi_level_per_eV_per_atom": 0.37, "unenhanced_sommerfeld_coefficient_mJ_per_K2_per_mol_of_atoms": 0.86, "density_g_per_cm3": 8.08, "volume_Å3_per_atom": 14.57, "magnetic_order": "ferromagnetic", "kind_of_order_is_decided_in_this_method": true, "net_moment_μB_per_formula_unit": 4.34, "dimensions_of_bonding": 3, "is_polar": true, "nearest_neighbours_Å": {"Fe–Ge": 2.39, "Mo–Ge": 2.56}, "neighbours": {"Mo": "7 Ge (4 at 2.56, 2 at 2.59 and 1 at 2.75 Å), 3 Fe (1 at 3.00, 1 at 3.01 and 1 at 3.12 Å) and 2 Mo at 3.33 Å", "Fe1": "5 Ge (1 at 2.39, 2 at 2.43 and 2 at 2.51 Å), 2 Fe at 2.56 Å and 3 Mo (1 at 3.00, 1 at 3.01 and 1 at 3.12 Å)", "Fe2": "6 Ge at 2.39 to 2.59 Å and 2 Fe at 2.56 Å", "Ge1": "5 Fe (1 at 2.39, 2 at 2.48 and 2 at 2.57 Å), 2 Ge at 2.75 Å and 1 Mo at 2.75 Å", "Ge2": "2 Fe at 2.43 Å and 4 Mo at 2.56 Å", "Ge3": "4 Fe (1 at 2.39, 2 at 2.51 and 1 at 2.59 Å), 2 Mo at 2.59 Å and 2 Ge at 2.75 Å"}, "lowest_mixture_of_other_formulas": [{"formula": "MoGe2", "space_group": "Pnma", "share_of_atoms": 0.5, "formation_energy_eV_per_atom": -0.144, "structure_is_from": "the Materials Project"}, {"formula": "Fe3Ge", "space_group": "Pm-3m", "share_of_atoms": 0.444, "formation_energy_eV_per_atom": -0.075, "structure_is_from": "the Materials Project"}, {"formula": "Ge", "share_of_atoms": 0.056}], "energy_above_that_mixture_meV_per_atom": 116}, "structure": {"cell": {"a": 3.476, "b": 8.945, "c": 5.625}, "sites": [["Mo", "2a", 0, 0.1, 0], ["Fe", "2a", 0, 0.2357, 0.4899], ["Fe", "2b", 0.5, 0.4457, 0.5136], ["Ge", "2a", 0, 0.3905, 0.8374], ["Ge", "2b", 0.5, 0.0822, 0.6661], ["Ge", "2b", 0.5, 0.2836, 0.1765]], "relaxed_in": "r²SCAN", "before_relaxation": {"source": "a calculated one from the Alexandria database", "space_group": "Pmc2_1", "cell": {"a": 3.492, "b": 9.062, "c": 5.546}, "sites": [["Mo", "2a", 0, 0.1023, 0], ["Fe", "2a", 0, 0.227, 0.4872], ["Fe", "2b", 0.5, 0.4526, 0.512], ["Ge", "2a", 0, 0.3909, 0.8238], ["Ge", "2b", 0.5, 0.0806, 0.662], ["Ge", "2b", 0.5, 0.2863, 0.1811]]}}, "run_times": {"relaxation_and_ground_state": ["The learned potential PET-OMat, first guess at the structure, which DFT may not use (12 atoms): 12 s on 4 vCPUs (AMD EPYC).", "r²SCAN single point, 4 runs (12 atoms): from 22 s (240 k-points, light settings) to 42 s (240 k-points, spin-polarised, light settings) on 4 vCPUs (Intel Xeon), summing to 2.1 min.", "r²SCAN single point, 27 runs (spin-polarised): from 15 s (12 atoms, 288 k-points, light settings) to 1.8 min (24 atoms, 120 k-points, light settings) on 16 vCPUs, summing to 22 min.", "r²SCAN relaxation, 3 runs (spin-polarised): from 35 s (12 atoms, 210 k-points, 6 steps) to 2.3 min (24 atoms, 120 k-points, 9 steps) on 16 vCPUs (Intel Xeon), summing to 4.7 min.", "r²SCAN single point with band energies (12 atoms, 480 k-points, bands at 254 k-points, spin-polarised): 64 s on 16 vCPUs (Intel Xeon).", "Together these used 7.6 vCPU-hours."]}}